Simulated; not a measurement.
{"step": "SiClI2* → SiClI* + I*", "face": "CoSi₂(110)", "about": "Part of a network of reactions for the thermal atomic layer deposition of CoSi2 on itself. The slab was cut from the crystal at rev-vdW-DF2's lattice (a = 5.349 Å), and is 7.6 Å thick, with its lowest 60% of atoms held and Co and Si outermost. In rev-vdW-DF2 its surface energy is 16% above that of the lowest face that was tried, (111), at chemical potentials midway between those of the film's equilibria with its two neighbouring solids. In rev-vdW-DF2's tests of this slab with Cl, CO and an adatom, a finer k-mesh than the energies' moved an energy of adsorption by up to 0.03 eV (1.8%), a wider cell (where the site was the same) by 0.02 eV (1.3%), and more held layers by 0.03 eV (1.8%), where the percentages are of those energies' mean size.", "method": "Plane-wave PAW DFT in our DFT code. rev-vdW-DF2 made the structures and vibrations, from starts that learned potentials proposed, and r²SCAN+rVV10, optB88-vdW and RPBE are single points on those structures. optB88-vdW is close kin to rev-vdW-DF2, so their agreement shows little, and RPBE has no dispersion, so it binds large fragments too weakly. A star marks what is adsorbed. Each fragment is alone in its cell on a clean face, where a film that grows is crowded and rough. Energies are electronic, with no zero-point energy unless they say so. The slab is Co30Si60, with its lowest 54 atoms held, in a cell of 1.21 nm² by 25 Å, with a dipole correction. Its k-mesh is 2×2 shifted for structures and 3×3 shifted for energies, which are extrapolated from a Gaussian smearing of 0.2 eV. Each energy had a search for lower electronic states. rev-vdW-DF2's also tested for a magnet, and the other methods have spin only where it found one. Wavenumbers are with the slab held still, so by the reduced mass the stretch of a bond to one of its atoms is too low, by up to about half where that atom is much the lighter. Reactants and products are each at their lowest found, and apart, from runs that aren't among those timed here. Atoms count as bonded within 1.22 times the sum of their covalent radii plus 0.1 Å, and hollows of different stacking aren't told apart.", "search": "The learned potential PET-MAD began 18 scans and 40 guesses with the bonds half made, and refined the lowest, which it also tried at 24 other places. Another learned potential climbed from 32 copies of the lowest tops. DFT tried 2 of the lowest paths, and a lower one may exist. Moves between sites and conformers are taken to be faster than the step. One calculator jumped between all these structures, which is the likely cause of any warning on its trajectory's energy.", "known_errors": ["Against 15 barriers of small molecules on Ru, Rh, Ir and NiAl, derived from measurements (three are those of functionals that match molecular beams, one of them RPBE), the mean absolute error was 0.41 eV (46% of the mean size) in rev-vdW-DF2, 0.50 (55%) in r²SCAN+rVV10, 0.35 (39%) in optB88-vdW and 0.16 (18%) in RPBE. On average rev-vdW-DF2 put the 7 from the gas 0.56 eV (77%) too low, the 5 splittings on the surface 0.29 eV (31%) too low and the 3 recombinations 0.28 eV (22%) too high. In rev-vdW-DF2, 29 differences between them of over 0.2 eV (0.87 on average) were 58% off, and 86% had the right sign. So rev-vdW-DF2 missed our pass mark (0.2 eV and 25%, with differences under 50% off and 85% right in sign). RPBE met it. Trends between faces are barely tested. No measured case had a halogen, a precursor or a large ligand, or was on Mo or a silicide.", "A random 162 steps were searched again on PET-MAD alone, about three times as hard and from another seed. In rev-vdW-DF2 its top was over 0.1 eV lower (about 14% of a typical barrier) in 24, and that much higher in 11. Only 10 of the lower ones were converged saddles that lead to the products, and those were at most 0.5 eV lower.", "As a test of the program alone, VASP made r²SCAN+rVV10 single points on the same structures for 1099 steps of smaller fragments without spin. Its barriers differed from our DFT code's by a mean 0.004 eV (0.6% of their mean size), and by at most 0.03."], "outcome": "The top is a saddle that was converged on DFT's forces, with a negative curvature along its mode. DFT relaxations from its two sides gave the structures before and after it. Those could stop at 0.05 eV/Å, so either may be a shelf and no true minimum.", "top_above_the_reactants_eV": {"rev-vdW-DF2": 0.11, "r²SCAN+rVV10": 0.02, "optB88-vdW": 0.11, "RPBE": 0.06, "range": "0.09 eV, of values near zero (0.09 eV without RPBE)"}, "reaction_energy_eV": {"rev-vdW-DF2": -0.23, "r²SCAN+rVV10": -0.39, "optB88-vdW": -0.19, "RPBE": -0.24, "range": "0.20 eV, 76% of their mean size (0.20 eV without RPBE)", "signs": "agree"}, "rates": {"about": "By transition-state theory, at kT/h over the highest in free energy of the top and the two sides, with no tunnelling, diffusion or count of equivalent paths. Where two fragments meet, a constant is per site, and is to be multiplied by both coverages. The adsorbate's atoms vibrate harmonically on a rigid slab, with imaginary modes and those under 50 cm⁻¹ raised to that, which understates the entropy of what is loosely bound.", "°C": [200, 300, 400], "forward": {"rev-vdW-DF2_zero_point_change_to_the_top_eV": 0.0, "rev-vdW-DF2_prefactor_over_the_top_at_300_°C_per_s": "2.2e+12", "log10_rate_constant_per_s": {"rev-vdW-DF2": [11.2, 11.4, 11.5], "r²SCAN+rVV10": [12.1, 12.1, 12.2], "optB88-vdW": [11.2, 11.4, 11.6], "RPBE": [11.7, 11.9, 11.9], "range": [0.9, 0.7, 0.7], "range_without_RPBE": [0.9, 0.7, 0.7]}}, "backward": {"rev-vdW-DF2_zero_point_change_to_the_top_eV": 0.0, "rev-vdW-DF2_prefactor_over_the_top_at_300_°C_per_s": "1.6e+12", "log10_rate_constant_per_s": {"rev-vdW-DF2": [8.6, 9.2, 9.7], "r²SCAN+rVV10": [7.8, 8.6, 9.1], "optB88-vdW": [9.1, 9.6, 10.0], "RPBE": [9.1, 9.6, 10.0], "range": [1.3, 1.0, 0.9], "range_without_RPBE": [1.3, 1.0, 0.9]}}}, "in_rev-vdW-DF2": {"apart": {"SiClI2*": "Si to 1 Co and 1 Si; I to 1 Si; I to 1 Co", "SiClI*": "Si to 1 Co and 1 Si; I to 1 Co", "I*": "I to 1 Co and 1 Si"}, "along_the_path": {"before": {"eV_against_the_top_on_the_structures_mesh": -0.02, "parting_Si2–I4_Å": 2.85, "bonded": "Si to 1 Co; I to 1 Co and 1 Si"}, "top": {"eV_against_the_top_on_the_structures_mesh": 0.0, "parting_Si2–I4_Å": 3.32, "bonded": "Si to 1 Co; I to 1 Co and 1 Si"}, "after": {"eV_against_the_top_on_the_structures_mesh": -0.3, "parting_Si2–I4_Å": 4.56, "bonded": "Si to 1 Co and 1 Si; I to 1 Co and 1 Si (×2)"}}, "at_the_top": {"bonds_to_the_slab_Å": {"Si2–Co(s)": [2.15], "I4–Co(s)": [2.64], "I4–Si(s)": [2.75]}, "own_bonds_Å": {"Cl1–Si2": 2.08, "Si2–I3": 2.48}, "bader_charge_e": -0.11, "bader_charges_e": {"Cl1": -0.73, "Si2": 1.33, "I3": -0.43, "I4": -0.28}, "work_function_eV": {"clean": 5.09, "with_it": 5.05}, "d_band_centre_of_the_bonded_atoms_when_clean_eV": -1.17, "largest_move_of_a_slab_atom_Å": 0.16, "wavenumbers_cm-1": "4 19 24 47 56 68 108 116 145 177 390 509", "structure_Å": "Cl1 0.00 0.00 3.39; Si2 1.19 1.21 2.19; I3 2.79 2.24 3.78; I4 -0.98 3.71 2.26; Co(s) 1.36 1.14 0.05; Co(s) 0.05 4.70 0.04; Si(s) -0.43 2.46 -0.13"}}, "doubts": ["Some of these results are doubtful; see the notes after them."], "notes_on_the_results": {"doubts": ["On a rigid slab the saddle has no imaginary mode, so its lowest one is left out of the rates."]}, "run_times": ["a search for a fragment's poses with the learned potential PET-MAD (94 atoms): 758 s on 16 vCPUs (AMD EPYC).", "a search for a step's saddles with the learned potential PET-MAD (94 atoms): 2,219 s on 16 vCPUs (Intel Xeon).", "rev-vdW-DF2 search for a saddle and its ends in our DFT code, with the learned potential PET-MAD choosing the steps, 2 runs (94 atoms): 174 to 1,113 s each on 16 vCPUs (AMD EPYC, Intel Xeon).", "rev-vdW-DF2 relaxation of a slab in our DFT code (90 atoms): 25 s on 16 vCPUs (AMD EPYC).", "rev-vdW-DF2 single point on a slab in our DFT code, with a search for lower electronic states, 3 runs (90 to 94 atoms): 59 to 470 s each on 16 vCPUs (AMD EPYC, Intel Xeon).", "r²SCAN+rVV10 single point on a slab in our DFT code, with a search for lower electronic states, 2 runs (90 to 94 atoms): 128 to 132 s each on 16 vCPUs (AMD EPYC).", "optB88-vdW single point on a slab in our DFT code, with a search for lower electronic states, 2 runs (90 to 94 atoms): 109 to 154 s each on 16 vCPUs (Intel Xeon).", "RPBE single point on a slab in our DFT code, with a search for lower electronic states, 2 runs (90 to 94 atoms): 38 to 50 s each on 16 vCPUs (AMD EPYC).", "searches for saddles and their ends with a learned potential, and not DFT (94 atoms): 20 s on one shared H100.", "rev-vdW-DF2 force constants of an adsorbate by finite differences in our DFT code (94 atoms): 777 s on 16 vCPUs (Intel Xeon)."]}